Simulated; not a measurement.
{"property": "capture of carriers at a defect's level", "host": "zinc-blende AlAs", "formula": "AlAs", "space_group": "F-43m", "defect": "As on a site of Al", "symbol": "As_Al", "level": "(+2/+1)", "series": ["Capture at the levels of As_Al in zinc-blende AlAs", "Capture at the (+2/+1) level of As_Al in zinc-blende AlAs, alone and with a neighbouring defect", "Capture at the (+2/+1) level of defects on a site of Al in zinc-blende AlAs", "Capture at the (+2/+1) level of As on a cation's site, in several hosts"], "method": "Every value is calculated by DFT, and not measured, in our plane-wave PAW DFT code. Each is under its method's name: the screened hybrid HSE06; DD-r²SCAN, which is r²SCAN with a share of 1/ε∞ = 0.121 of unscreened exact exchange; the middle-range hybrid HISS; or plain r²SCAN, whose gap is too narrow. The cell has 216 sites, on r²SCAN's lattice, with a shifted 2×2×2 k-mesh and smooth cutoffs centred on 300 eV (HSE06 and HISS) and 360 eV (DD-r²SCAN and r²SCAN). The defect's runs and the band edges take large frozen cores for As. Each charge's start came from a search of many sites, shapes and spins in r²SCAN and HSE06. HSE06 relaxed those starts. To find two states that a downhill path joins, one charge's structure is then given the other charge and relaxed. Each method relaxed both states at those spins, and followed each along the line through the minima, with closed shells kept unpolarised. Lower electronic states were searched for at both minima's structures, and not at the other points. The points take a looser SCF tolerance than the default, which moved a test's energy by under 0.2 meV. Where the carrier leaves its orbital on the defect, the difference of the two curves is extended as a straight line. Levels have Kumagai and Oba's correction (Phys. Rev. B 89, 195205), and count from that method's own band edges. The ions beyond the cell are added, as a second vibration that a point charge displaces, to the relaxation energies, Huang–Rhys factors, light, barriers and cross-sections. Cross-sections follow Alkauskas, Yan and Van de Walle (Phys. Rev. B 90, 075202), on each method's anharmonic curves. All take HSE06's electron–phonon coupling with the bands within 26 meV of the edge, uncorrected for the cell's charge, and a point charge's Sommerfeld factor at HSE06's harmonic mean mass. That analysis is by our own code. There is no spin–orbit coupling, dispersion term, vibrational entropy or narrowing of the gap by vibrations.", "lab_check": {"result": "This kind missed most of the marks that were set before it was compared with measurements. Only its levels passed. The figures are HSE06's, mostly for Si, Ge and GaN, and no gate oxide or silicon nitride was checked.", "levels": "Passed in HSE06 and DD-r²SCAN, and missed in the other two. 55 of 57 were found, and missed by 0.13 eV on average (10% of the gap), and by up to 0.67. DD-r²SCAN's missed by 0.13, HISS's by 0.18 and r²SCAN's by 0.28. Differences within a host missed by 0.14 eV, which is 90% of their mean size, though those over 0.2 eV had the right sign in 93% of pairs. The only three in oxides (Ga₂O₃ and ZnO) were all about 0.4 eV too shallow (34 to 71% of their depth). HSE06's gaps of GaN and AlN are 8% too narrow, and the other hybrids' 5 to 16% too wide. Oxides' gaps may be further off.", "relaxation_energies": "Missed. 20 were too large by 0.17 eV on average (53% of the measured mean), as an offset and not a factor, and the other hybrids' were larger still. In GaN about 0.07 eV of that comes from how the measured ones are defined. Changes within a host were good to 28%, and those over 0.1 eV had the right sign in 96% of pairs. Ten phonon energies were 37% too low, largely as they leave out the ions beyond the cell.", "light": "Missed. All 16 energies were too low, by 0.45 eV on average (17%; DD-r²SCAN's missed by 12% and HISS's by 11%) and by up to 1.3 in ZnO, though changes over 0.2 eV within a host all had the right sign. Ten widths in GaN were within 11% on average, but their order was unreliable.", "cross_sections": "Missed badly. 30 of 44 got a value. The 16 that release under three times their relaxation energy were off by a median factor of 10, and by up to 10⁵. The other 14 were off by a median factor of about 6,000, and by up to 10¹⁰ or more, nearly all too low, as were all 7 at attractive centres.", "barriers": "Missed. The cross-sections' own had a value for only 11, which missed by 0.02 eV on average, or as much as their size. Of the 16 classical barriers on the curves, 8 were under 0.1 eV, and the rest were 0.12 to 2.3 eV. So a high barrier or a small cross-section here doesn't show that the real capture is slow."}, "known_error": "A random sample, of 69 levels of 25 defects, was repeated in HSE06 in a cell about twice as large, at one k-point. In gaps over 2 eV the levels moved by 0.3% of the gap on average, the relaxation energies by 1.5% of their mean and the barriers by 5% of theirs. In narrower gaps those were 1.3%, 7% and 27%, the last mostly in a few cases. Cross-sections typically moved under twofold, but at worst by over 10⁵ (in Ge). By the later, fuller set of those repeats, about one in nine distances between the minima, and one in seven Huang–Rhys factors, moved by 10% or more. Searching 26 crossings in all coordinates changed their barriers by about 20% of their mean, and lowered 5 by over 0.1 eV. In a small cell, VASP's HSE06 repeated 172 sums of the two relaxation energies to 0.3% of their mean in the wider gaps, and to 0.5% in the narrower. In one more it ended in another electronic state, and was 55% higher. A barrier that rests on an extended curve is rough. Searching 47 defects again, with three times the random moves, found a state that was over 0.1 eV lower at 5 of their 154 stable charges (3%), all in oxides.", "definitions": "Q is the mass-weighted distance along the straight line from the higher charge's minimum (x = 0) to the lower's (x = 1). A charge's relaxation energy is its energy at the other's structure above its own minimum. Its phonon energy is from the cell's curvature along Q about that minimum, and its Huang–Rhys factor counts the phonons in its relaxation. A barrier on the curves is the least classical energy at which the two states meet, with the carrier at its band's edge. Tunnelling or a crossing off the line can make a real activation energy far lower, and a repulsive centre's field adds to it. Marcus's is (released − λ)²/4λ, for the mean relaxation energy λ, where the two are within twofold. A capture is inverted if it releases more than the final charge's relaxation energy. Light's energies are vertical ones, between the level and that band's edge. They're given where they lie in the gap and both charges keep the carrier on the defect, and don't show that it glows. A width is at half height, for a Gaussian. It takes one vibration along the line for all those in the cell, and so is narrower than they would give wherever soft and stiff ones both take part. A cross-section is for direct capture by many phonons alone, into one final structure, and is the coefficient over √(3kT/m), with the density-of-states mass. It leaves out capture through excited or hydrogen-like states, other vibrations, Auger capture and light, so a real one can be far larger. The carrier is taken to be in its band, though many oxides trap holes by themselves. A host's atom between the sites, with an empty site beside it, has sometimes just swung aside by about 1 Å, with its bonds whole. A small v is a vacancy.", "band_gap_eV": {"HSE06": 2.08, "DD-r²SCAN": 2.35, "HISS": 2.38, "r²SCAN": 1.81}, "level_above_valence_band_eV": {"HSE06": 0.69, "DD-r²SCAN": 0.72, "HISS": 0.93, "r²SCAN": 0.39}, "distance_between_the_minima_u½Å": {"HSE06": 1.53, "DD-r²SCAN": 1.58, "HISS": 1.6, "r²SCAN": 1.5}, "longest_move_of_an_atom_Å": {"HSE06": 0.07, "DD-r²SCAN": 0.07, "HISS": 0.08, "r²SCAN": 0.07}, "part_of_each_relaxation_energy_from_ions_beyond_the_cell_eV": 0.03, "states": [{"charge": 2, "net_spin_μB": 0, "structure_in_HSE06": "One As lies on a 4-fold site of Al, with 4 As at 2.47 Å.", "relaxation_energy_eV": {"HSE06": 0.18, "DD-r²SCAN": 0.19, "HISS": 0.21, "r²SCAN": 0.17}, "phonon_energy_meV": {"HSE06": 24, "DD-r²SCAN": 24, "HISS": 25, "r²SCAN": 23}, "Huang_Rhys_factor": {"HSE06": 7.0, "DD-r²SCAN": 7.5, "HISS": 7.9, "r²SCAN": 6.7}}, {"charge": 1, "net_spin_μB": 1, "structure_in_HSE06": "One As lies on a 4-fold site of Al, with 4 As at 2.54 Å.", "relaxation_energy_eV": {"HSE06": 0.19, "DD-r²SCAN": 0.21, "HISS": 0.22, "r²SCAN": 0.18}, "phonon_energy_meV": {"HSE06": 24, "DD-r²SCAN": 24, "HISS": 25, "r²SCAN": 24}, "Huang_Rhys_factor": {"HSE06": 7.4, "DD-r²SCAN": 8.0, "HISS": 8.3, "r²SCAN": 7.1}}], "electron_capture": {"reaction": "As_Al(+2) + e⁻ → As_Al(+1)", "centre": "attractive", "energy_released_eV": {"HSE06": 1.39, "DD-r²SCAN": 1.63, "HISS": 1.44, "r²SCAN": 1.42}, "barrier_rests_on_an_extended_curve_in": "HSE06, DD-r²SCAN and r²SCAN", "Marcus's_barrier_eV": {"HSE06": 1.92, "DD-r²SCAN": "over 2.5", "HISS": 1.77, "r²SCAN": 2.16}, "emitted_light_eV": {"HSE06": 1.2, "DD-r²SCAN": 1.42, "HISS": 1.22, "r²SCAN": 1.23}, "its_width_at_0_K_eV": {"HSE06": 0.18, "DD-r²SCAN": 0.18, "HISS": 0.19, "r²SCAN": 0.17}, "absorbed_light_that_frees_the_carrier_eV": {"HSE06": 1.57, "DD-r²SCAN": 1.82, "HISS": 1.65, "r²SCAN": 1.59}, "doubts_on_the_cross_section": "In HSE06 the capture releases over three times its relaxation energy, where one vibration gives far too little, and other routes usually take over. The coupling along the line is very weak, as it is where symmetry forbids it, so other vibrations, or a band just past the edge, may carry the capture. An attractive centre often captures much faster through its hydrogen-like states.", "direct_multiphonon_cross_section_at_300_K_cm²": {"HSE06": "under 1e-24", "DD-r²SCAN": "under 1e-24", "HISS": "under 1e-24", "r²SCAN": "under 1e-24"}, "in_HSE06": {"coupling_eV_per_u½Å": 0.0003, "coupling_taken_at": "As_Al(+1)", "Sommerfeld_factor_at_300_K": 18.0}}, "hole_capture": {"reaction": "As_Al(+1) + h⁺ → As_Al(+2)", "centre": "repulsive", "energy_released_eV": {"HSE06": 0.69, "DD-r²SCAN": 0.72, "HISS": 0.93, "r²SCAN": 0.39}, "barrier_on_the_curves_eV": {"r²SCAN": 0.08}, "Marcus's_barrier_eV": {"HSE06": 0.34, "DD-r²SCAN": 0.34, "HISS": 0.6, "r²SCAN": 0.06}, "emitted_light_eV": {"HSE06": 0.51, "DD-r²SCAN": 0.53, "HISS": 0.73, "r²SCAN": 0.22}, "its_width_at_0_K_eV": {"HSE06": 0.16, "DD-r²SCAN": 0.17, "HISS": 0.18, "r²SCAN": 0.16}, "absorbed_light_that_frees_the_carrier_eV": {"HSE06": 0.89, "DD-r²SCAN": 0.93, "HISS": 1.15, "r²SCAN": 0.58}, "doubts_on_the_cross_section": "In HSE06 the capture releases over three times its relaxation energy, where one vibration gives far too little, and other routes usually take over. The coupling along the line is very weak, as it is where symmetry forbids it, so other vibrations, or a band just past the edge, may carry the capture.", "direct_multiphonon_cross_section_at_300_K_cm²": {"HSE06": "under 1e-24", "DD-r²SCAN": "under 1e-24", "HISS": "under 1e-24", "r²SCAN": 4.9e-22}, "in_HSE06": {"coupling_eV_per_u½Å": 0.0001, "coupling_taken_at": "As_Al(+2)", "Sommerfeld_factor_at_300_K": 0.026}}, "agreement_between_methods": {"the_level_lies": {"in the gap's lower half": "HSE06, DD-r²SCAN, HISS and r²SCAN"}, "the_lower_barrier_on_the_curves_is": {"the hole's": "HSE06, DD-r²SCAN, HISS and r²SCAN"}, "the_electron's_capture_is": {"inverted": "HSE06, DD-r²SCAN, HISS and r²SCAN"}, "the_hole's_capture_is": {"inverted": "HSE06, DD-r²SCAN, HISS and r²SCAN"}, "range_of_λ_among_the_hybrids_as_percent_of_its_mean": 13}, "atoms_in_HSE06": {"orbital_that_takes_the_carrier": "By Löwdin's projections at x = 0.5 and one k-point, which can make like atoms differ, it has 17% on As1 (mostly s), 14% on As3 (mostly p), 14% on As4 (mostly p), 14% on As2 (mostly p) and 14% on As5 (mostly p), and 4% on the half of the atoms that is furthest from the defect.", "bonds_and_near_distances_that_change_most_Å_from_+2_to_+1": ["As3–As1 2.474 → 2.544", "As4–As1 2.475 → 2.543", "As2–As1 2.474 → 2.543", "As5–As1 2.475 → 2.543", "Al1–As3 2.523 → 2.481", "Al2–As3 2.523 → 2.481"], "columns": "atom | place at x = 0, in Å from the defect's middle | move to x = 1, in Å | moments at x = 0 and 1, in μB | Bader charges likewise", "nearest_atoms": ["As1 | 0.00 0.00 0.00 | 0.00 0.00 0.00 | 0.00 0.07 | 0.05 0.17", "As2 | -1.43 1.43 -1.43 | -0.04 0.04 -0.04 | 0.00 0.14 | -1.29 -1.46", "As3 | 1.43 1.43 1.43 | 0.04 0.04 0.04 | 0.00 0.14 | -1.29 -1.46", "As4 | -1.43 -1.43 1.43 | -0.04 -0.04 0.04 | 0.00 0.14 | -1.29 -1.46", "As5 | 1.43 -1.43 -1.43 | 0.04 -0.04 -0.04 | 0.00 0.14 | -1.29 -1.46", "Al1 | 2.87 2.87 -0.06 | 0.00 0.00 0.03 | 0.00 0.01 | 2.07 2.07", "Al2 | -0.06 2.87 2.87 | 0.03 0.00 0.00 | 0.00 0.01 | 2.07 2.07"]}, "curves_in_HSE06": {"columns": "x | Q in u½Å | the cell's energy in eV above its own minimum, of As_Al(+2) | of As_Al(+1). Brackets mark a point that the curve leaves out, as one charge's electrons are changing their state there or before it, and a dash one that wasn't obtained.", "points": ["-3.77 | -5.75 | 2.624 | (3.885)", "-2.83 | -4.32 | 1.418 | 2.559", "-1.90 | -2.90 | 0.614 | 1.445", "-0.94 | -1.44 | 0.146 | 0.638", "0.00 | 0.00 | 0.000 | 0.166", "0.25 | 0.38 | 0.010 | 0.093", "0.50 | 0.76 | 0.039 | 0.041", "0.75 | 1.14 | 0.087 | 0.010", "1.00 | 1.53 | 0.154 | 0.000", "1.92 | 2.93 | 0.558 | 0.138", "2.93 | 4.47 | 1.270 | 0.596", "3.97 | 6.05 | 2.291 | 1.397", "5.06 | 7.73 | 3.678 | 2.597"]}, "host_crystal": {"primitive_cell_Å": ["2.8394 -2.8394 0.0000", "-2.8394 0.0000 -2.8393", "2.8394 2.8394 0.0000"], "supercell_matrix": [[-3, -6, -3], [-3, 0, 3], [-3, 0, -3]], "nearest_image_Å": 17, "means_over_directions_in_r²SCAN": {"optical_permittivity": 8.26, "static_permittivity": 10.3, "mean_longitudinal_optical_phonon_meV": 49}, "masses_of_one_band_and_valley_in_HSE06": {"electron": {"density_of_states": 0.35, "harmonic_mean": 0.31}, "hole": {"density_of_states": 0.94, "harmonic_mean": 0.25}}}, "run_times": ["HSE06 relaxation and search for lower electronic states in our DFT code, 3 runs (216 atoms): 24 to 31 s each on one H100.", "HSE06 in our DFT code: both charges' relaxations, the points of both curves, and the searches for lower electronic states (216 atoms): 269 s on one H100.", "HSE06 relaxation of the perfect supercell, and band edges in the primitive cell, in our DFT code (216 atoms): 13 s on one H100.", "HSE06 electron–phonon couplings with the band edges in our DFT code (216 atoms): 168 s on one H100.", "DD-r²SCAN in our DFT code: both charges' relaxations, the points of both curves, and the searches for lower electronic states (216 atoms): 510 s on one H100.", "DD-r²SCAN relaxation of the perfect supercell, and band edges in the primitive cell, in our DFT code (216 atoms): 24 s on one H100.", "HISS in our DFT code: both charges' relaxations, the points of both curves, and the searches for lower electronic states (216 atoms): 311 s on one H100.", "HISS relaxation of the perfect supercell, and band edges in the primitive cell, in our DFT code (216 atoms): 28 s on one H100.", "r²SCAN in our DFT code: both charges' relaxations, the points of both curves, and the searches for lower electronic states (216 atoms): 3,207 s on 32 vCPUs (AMD EPYC 9755).", "r²SCAN relaxation of the perfect supercell, and band edges in the primitive cell, in our DFT code (216 atoms): 75 s on 32 vCPUs (Intel Xeon)."]}